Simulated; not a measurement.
{"formula": "Hf2N", "space_group": "R-3m", "property": "magnetic ground state among collinear orders", "method": {"name": "r²SCAN", "program": "dft", "known_error": "On metals with no moment on V to Ni or in an f shell in our tests, it told rightly whether a magnet has a net moment or is an antiferromagnet in 4 of 7, gave moments to 7 of 18 that have no magnetic order, and made weak magnets' moments several times too large. Its competing phases and elements may have used any of our builds. Put on one zero, their energies agreed within 0.13 meV per atom in nine of ten, but about one magnetic run in fifty ended in another state."}, "notes": ["The moments are spins alone, and a site's is that within a sphere whose radius is about 0.4 of its atom's shortest bond.", "The values leave out spin–orbit coupling."], "caution": "Some of these results are doubtful; see the notes after them.", "structure": {"cell": {"a": 3.215, "c": 15.573}, "sites": [["Hf", "6c", 0, 0, 0.2532], ["N", "3a", 0, 0, 0]], "relaxed_in": "r²SCAN", "starting_structure": "a calculated one from the Alexandria database"}, "values": {"magnetic_order": "antiferromagnetic", "kind_of_order_is_decided_in_this_method": true, "net_moment_μB_per_formula_unit": 0.0, "site_moments_μB": {"Hf": [0.08, -0.08]}, "list_of_orders": [{"order": "the ground state's order", "energy_meV_per_magnetic_atom": -3.7}, {"order": "no moments", "energy_meV_per_magnetic_atom": 0}]}, "ground_state": {"method": "r²SCAN", "program": "dft", "energy_above_hull_meV_per_atom": 99}, "notes_on_the_results": {"notes": ["By their coarse meshes of k-points, the list's energies can be several meV off.", "Another structure of this formula, one from OQMD in space group Pnnm, lies 93 meV per atom below the crystal.", "Spins are opposed in all of the Hf–Hf pairs at 3.11 Å and in none at 3.22 Å. The spins form (001) layers 2.5 to 2.7 Å apart, two up and two down. The pairs that N bridges at over 140° are Hf–N–Hf at 4.47 Å (180°), all opposed. Only some starts reach its moments, and DFT often gives such a metal moments that the real one lacks, so this one's may not be real.", "This is the lowest state found from eight collinear starts. The list's distances and energies, per Hf, are from rougher runs with fewer k-points, on the structure relaxed from parallel spins. With the two compared states relaxed and with the full k-points, this state lies 4.9 meV per Hf below the state without moments."]}}